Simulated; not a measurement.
{"formula": "Pr2CuO4", "space_group": "I4/mmm", "property": "magnetic ground state among collinear orders", "method": {"name": "r²SCAN", "program": "our DFT code", "known_error": "On insulators without a U in our tests, it told rightly whether a magnet has a net moment or is an antiferromagnet in 124 of 135, missed measured ordered moments by 0.4 μB on average, and gave an order to 9 of 22 that really have none. Its competing phases and elements may have used one too. Put on one zero, their energies agreed within 0.13 meV per atom in nine of ten, but about one magnetic run in fifty ended in another state."}, "notes": ["The moments are spins alone, and a site's is that within a sphere whose radius is about 0.4 of its atom's shortest bond.", "Pr is calculated as trivalent, with its 4f electrons held in the core, so their moment and levels are left out. Its PAW file is pslibrary's, regenerated with an added f projector that was set by agreement with VASP.", "Pr's filled 4f level can really lie above the anions' bands, and narrow the gap greatly."], "caution": "Some of these results are doubtful; see the notes after them.", "values": {"magnetic_order_without_4f_moments": "antiferromagnetic", "kind_of_order_is_decided_in_this_method": true, "net_moment_without_4f_moments_μB_per_formula_unit": 0.0, "site_moments_without_4f_moments_μB": {"Cu": [0.48, -0.48]}, "list_of_orders": [{"order": "the ground state's order (spins opposed in all of the Cu–Cu pairs at 3.97 Å)", "energy_meV_per_magnetic_atom": -67}, {"order": "no moments", "energy_meV_per_magnetic_atom": 0}]}, "structure": {"cell": {"a": 3.975, "c": 12.43}, "sites": [["Pr", "4e", 0, 0, 0.3514], ["Cu", "2a", 0, 0, 0], ["O", "4c", 0, 0.5, 0], ["O", "4d", 0, 0.5, 0.25]], "relaxed_in": "r²SCAN", "starting_structure": "a measured one from the Crystallography Open Database"}, "measured": ["The measured magnetic order of its Cu atoms is antiferromagnetic, down to 1.5 K, by neutron scattering, on a polycrystal and a single crystal (Allenspach et al., The European Physical Journal B, 1989).", "The measured ordered moment of its Cu atoms is 0.4 μB, at a low temperature, by neutron scattering (quoted by Tranquada, arXiv:cond-mat/0512115, 2005).", "The measured ordered moment of its Pr atoms is 0.08 μB, an induced moment, at a low temperature, by neutron diffraction, on a single crystal (Sumarlin et al., Physical Review B, 1995). The calculation holds the 4f electrons of Pr in the core, and so leaves out their moments.", "A real order can be non-collinear, or repeat over a longer distance than any of the few arrangements that are calculated.", "An ordered moment that is measured by neutrons includes the orbital part, and in an antiferromagnet is lowered by zero-point fluctuations of the spins, while a calculated one is the spin within a sphere."], "ground_state": {"method": "r²SCAN", "program": "our DFT code", "energy_above_hull_meV_per_atom": 0}, "notes_on_the_results": {"notes": ["By their coarse meshes of k-points, the list's energies can be several meV off.", "Spins are opposed in all of the Cu–Cu pairs at 3.98 Å and in none at 5.62 Å. The spins form alternating (110) layers, 2.8 Å apart. The pairs that O bridges at over 140° are Cu–O–Cu at 3.98 Å (180°), all opposed.", "This is the lowest state found from seven collinear starts. The list's distances and energies, per Cu, are from rougher runs with fewer k-points, on the structure relaxed from parallel spins. With the two compared states relaxed and with the full k-points, this state lies 43 meV per Cu below the state without moments. In the list, the state at 0 is a metal.", "Without a U, the gap in r²SCAN of a compound with moments on an open d shell can be several times too narrow."]}}